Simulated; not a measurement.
{"formula": "Cs2NpO2Cl4", "space_group": "I4/mmm", "property": "band gap", "method": {"name": "HSE06, without phonons or spin–orbit coupling", "program": "dft", "known_error": "We have no test on such magnets, and in our tests on four magnetic dioxides of actinides HSE06 missed the measured gap by 0.3 eV on average."}, "notes": ["The least direct gap is taken within one spin.", "Spin–orbit coupling, which is left out, splits a partly filled f shell, and may change this gap markedly.", "Coordinates of k are in the reciprocal axes of the conventional cell.", "The remaining notes are on the crystal's structure and ground state.", "A partly filled 5f shell has several states in r²SCAN, and a calculation can end in one that is up to 0.1 eV per atom above the lowest, with another gap and another ranking of the magnetic orders.", "The ground state's moments on neptunium are the spins alone, without the orbital moments that spin–orbit coupling brings. The real moments on neptunium, and their order, may be quite different, or they may vanish.", "r²SCAN puts the filled 5f levels of neptunium too high and the empty ones too low, so the real gap may be much wider than r²SCAN's, as it was by 1.5 to 2 eV in our tests of three dioxides.", "r²SCAN+rVV10 can choose the wrong magnetic order, or give one to a crystal that really has none."], "caution": "The crystal's structure or ground state is in some doubt; see the notes after the results.", "values": {"band_gap_eV": 3.55, "gap_type": "indirect", "valence_top_at": "Γ", "conduction_bottom_at": "zone-boundary point k = (0.5, 0, 0.5)", "least_direct_gap_eV": 3.68, "least_direct_gap_at": "Γ", "band_gap_with_spin_orbit_eV": null, "sizes_of_the_largest_moments_within_atomic_spheres_μB": {"Np": 0.81}}, "structure": {"cell": {"a": 7.411, "c": 9.689}, "sites": [["Cs", "4d", 0, 0.5, 0.25], ["Np", "2a", 0, 0, 0], ["O", "4e", 0, 0, 0.182], ["Cl", "8h", 0.2523, 0.2523, 0]], "relaxed_in": "r²SCAN+rVV10", "starting_structure": "a calculated one, made by putting other elements into a structure from the Materials Project or the Crystallography Open Database and relaxing it with the learned potential PET-OMat"}, "ground_state": {"method": "r²SCAN+rVV10", "program": "dft", "energy_above_hull_meV_per_atom": 14, "band_gap_eV": 1.36, "band_gap_with_spin_orbit_eV": 0.95, "magnetic_order": "ferromagnetic", "kind_of_order_is_decided_in_this_method": false}, "notes_on_the_results": {"notes": ["Both edges belong to the majority spin.", "HSE06 with spin–orbit coupling isn't set up here for magnets. The change that the coupling makes in r²SCAN+rVV10 would leave a gap of 3.14 eV, but what it does to this partly filled shell there needn't hold in HSE06.", "The remaining notes are on the crystal's structure and ground state.", "The crystal lies 14 meV per atom above another structure of this formula, one built by analogy with a form of Cs₂UO₂Cl₄, in space group C2/m.", "The magnetic order is undecided, since the lowest states are too close to rank with confidence. The spins lie 7.1 Å or more apart and hardly couple, so they would be paramagnetic at all but the lowest temperatures.", "The gap depends on the order: in r²SCAN+rVV10 and on the same k-points, another state, with opposed spins and no net moment, has a gap that is 0.08 eV wider."]}, "run_times": {"this_property": ["HSE06 single point with band energies, 2 runs (9 atoms, 3×3×3 k-mesh, bands at 5 k-points, spin-polarised): 53 to 55 s each on 16 vCPUs (AMD EPYC).", "PBEsol+U single point, 2 runs (9 atoms, 2×2×2 k-mesh, spin-polarised): 6 to 10 s each on 4 vCPUs (Intel Xeon).", "PBEsol+U search for the lowest filling of the orbitals (9 atoms, 2×2×2 k-mesh, spin-polarised, light settings): 50 s on 4 vCPUs (Intel Xeon).", "Together these used 33 vCPU-minutes."]}}